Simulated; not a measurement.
{"formula": "LuY7O12", "space_group": "I2_12_12_1", "property": "piezoelectric response", "method": {"name": "r²SCAN, from the Berry phases and stresses of strained cells, the Born charges and the vibrations at Γ, at 0 K", "program": "dft", "known_error": "In our tests of r²SCAN on three crystals like wurtzite, d₃₃ was 2 to 20% from the measured one, and a soft crystal's coefficients, or those whose electrons' and atoms' parts largely cancel, can be much further off."}, "notes": ["The coefficients are the independent ones of one domain, in Voigt's notation, with x along a and y in the plane of a and b. e is for a held strain, and d for a free crystal. Both change sign in the inverted crystal.", "The remaining notes are on the crystal's structure and ground state.", "The gap in r²SCAN is typically 20 to 30% too narrow, by our tests."], "caution": "Some of these results are doubtful; see the notes after them.", "values": {"largest_longitudinal_e_C_per_m2": 0.01, "largest_longitudinal_d_pC_per_N": 0.1, "largest_shear_d_pC_per_N": 0.3, "size_of_hydrostatic_d_pC_per_N": 0.0, "largest_longitudinal_g_mV_m_per_N": 0.7, "largest_thickness_coupling_k2_percent": 0.0, "largest_shear_thickness_coupling_k2_percent": 0.0, "largest_clamped_film_e31f_C_per_m2": 0.02, "largest_harvesting_figure_GPa": 0.0, "e_C_per_m2": {"e14": 0.0, "e25": 0.01, "e36": 0.02}, "d_pC_per_N": {"d14": 0.0, "d25": 0.1, "d36": 0.3}, "elastic_constants_GPa": {"C11": 225, "C12": 114, "C13": 114, "C22": 226, "C23": 114, "C33": 226, "C44": 75.1, "C55": 75.7, "C66": 76.1}}, "structure": {"cell": {"a": 10.577, "b": 10.575, "c": 10.584}, "sites": [["Lu", "4a", 0.033, 0, 0.25], ["Y", "4a", 0.5325, 0, 0.25], ["Y", "4b", 0.25, 0.0313, 0], ["Y", "4b", 0.25, 0.5325, 0], ["Y", "4c", 0, 0.25, 0.4664], ["Y", "4c", 0, 0.25, 0.9685], ["Y", "8d", 0.2485, 0.2502, 0.2491], ["O", "8d", 0.1069, 0.1487, 0.1215], ["O", "8d", 0.1101, 0.3478, 0.6199], ["O", "8d", 0.1181, 0.3929, 0.3466], ["O", "8d", 0.1205, 0.1093, 0.8487], ["O", "8d", 0.1512, 0.1199, 0.3894], ["O", "8d", 0.1518, 0.3796, 0.8912]], "relaxed_in": "r²SCAN", "starting_structure": "a guess, made by putting other elements into another crystal's structure, and relaxing or resizing it with learned potentials"}, "ground_state": {"method": "r²SCAN", "program": "dft", "energy_above_hull_meV_per_atom": 1, "magnetic_order": "none"}, "notes_on_the_results": {"notes": ["The longitudinal e is largest in size along (x, y, z) = (0.58, 0.58, 0.58), at +0.01 C/m². Of that, −0.01 comes from the electrons with the atoms held, and +0.02 from the atoms' shifts.", "A plate's most nearly longitudinal thickness vibration has a coupling k² of under 0.1%, however the plate is cut. A shear thickness vibration's k² is under 0.1% in any cut.", "In a film that its substrate holds in the plane, the transverse coefficient e₃₁,f, which is the charge on its faces for a stretch in the plane, is up to 0.02 C/m² in size, with the film's normal along c. The harvesting figure e₃₁,f²/ε is under 0.1 GPa.", "In size, the largest longitudinal d is 0.1 pC/N, along (x, y, z) = (0.58, 0.58, 0.58). The largest voltage coefficient g of a plate with electrodes on its faces, which is d over the free crystal's permittivity, both along its normal, is 0.7 mV m/N, along (x, y, z) = (0.58, 0.58, 0.58). The largest shear coefficient of any cut is 0.3 pC/N in size, with the field along c, and the shear in the plane normal to the field. The crystal isn't polar, so an equal pressure on all sides gives no polarisation.", "No total e here reaches 0.1 C/m², and two programs' values can differ by 0.02 C/m², so e and the figures that follow from it are rough."]}, "run_times": {"this_property": ["r²SCAN DFPT Γ-point phonons, permittivity and Born charges with their ground state (40 atoms, 3×3×3 k-mesh, further k-points of its own for the field's response): 5.7 min on 16 vCPUs (AMD EPYC).", "r²SCAN single point with Berry-phase polarisation (40 atoms, 3×3×3 k-mesh): 5.0 min on 4 vCPUs (AMD EPYC).", "r²SCAN single point with Berry-phase polarisation, 6 runs (40 atoms, 3×3×3 k-mesh): 2.0 to 2.2 min each on 16 vCPUs (AMD EPYC), summing to 13 min.", "Together these used 5.2 vCPU-hours."]}}